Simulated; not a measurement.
{"material": "amorphous SiO₂/largely crystalline HfO₂ with an oxide layer of 75% Lu and 25% Al", "family": "dipole layers between amorphous silica and largely crystalline hafnia", "design": {"dopant": "Al", "codopant": "Lu", "share": 75}, "added_cations_1e14_per_cm2": {"Al": 1.81, "Lu": 5.44}, "method": "Learned potentials made this structure. NEP89 quenched the two films, and PET-MAD relaxed them, and then, with every mass set to 25 u, melted the middle of the stack at 5000 K, held it at 3200 K for 4.5 ps, cooled it to 1400 K in 9 ps and then to 100 K, and relaxed it. r²SCAN at 500 eV (PAW, Γ point, dipole correction) then relaxed it for up to 12 steps, towards 0.12 eV/Å. Atoms tagged 0 stayed where the potentials put them, and those tagged 2 moved as one body. The undoped stacks' and crystalline oxides' values were calculated beforehand in the DFT code, with the same PAW files. A threshold shift is the vacuum step of a blank, which is the same stack with a layer of HfO₂, less this stack's.", "check_against_measurements": "This method missed its check: for six elements, differences between mean shifts were 0.32 V off, where 0.25 was allowed and predicting no change gives 0.44. That supports a large change's direction, and not its size. The other quantities are unchecked. Measured with Al alone, in other stacks: +40 mV for each 10¹⁴/cm² (Suarez-Segovia et al., IEEE Electron Device Letters), and +0.12 V for 0.56 nm of its oxide (Zheng et al., IEEE Transactions on Electron Devices, 2022). No measured shift was compared for Lu.", "limits": "There is no silicon channel, gate metal or fixed charge, and the layer was put at the interface by hand. The potentials have no explicit long-range electrostatics. PET-MAD's energies favour large dipoles more than r²SCAN's do, so it probably exaggerates differences between layers. The slab's free faces can set its gap. The melt's height is fixed by an assumed volume for each oxide, which the added thickness mostly repeats.", "note": "This is one small glass. Its step scatters from glass to glass by 0.6 to 1.2 V, depending on the layer, so only the mean of many is a prediction. A state's shares are as the DFT code divides it among the atoms, and another division would give other shares.", "zero_of_the_shifts": "The blank only adds HfO₂ to HfO₂, which should shift nothing, yet its vacuum step lies 0.26 ± 0.05 V from that of the stack with no layer, for an unknown cause. So the zero of these shifts is unsure by about that much, and those from the blank were mostly more negative than the measured ones. This layer's mean shift is negative from the blank and positive from the stack with no layer, so the calculation doesn't show which way it moves a threshold.", "threshold_shift_of_all_cells_V": {"mean": -0.116, "standard_error": 0.075, "cells": 128, "mean_from_the_stack_with_no_layer": 0.149}, "r2SCAN": {"vacuum_step_hafnia_less_silica_eV": -1.599, "slab_gap_eV": 4.175, "highest_filled_state_shares": {"Si": 0.03, "O": 0.88, "Hf": 0.0, "Lu": 0.09, "Al": 0.0}, "lowest_empty_state_shares": {"Si": 0.01, "O": 0.51, "Hf": 0.41, "Lu": 0.07, "Al": 0.01}, "threshold_shift_V": -0.184, "largest_force_left_eV_per_angstrom": 0.084, "dopants": {"Al": {"effective_coordination_number": 4.75, "oxygen_bond_angstrom": 1.838, "share_of_its_oxygens_on_Si": 0.0, "share_of_its_oxygens_on_Hf": 1.0}, "Lu": {"effective_coordination_number": 5.32, "oxygen_bond_angstrom": 2.203, "share_of_its_oxygens_on_Si": 0.44, "share_of_its_oxygens_on_Hf": 0.76}}, "Si_O_Si_bridges": 42, "oxygens_on_one_Si": 12, "O_O_bonds": 0}, "structure_from_the_learned_potentials": {"cell_angstrom": [10.5, 10.5, 29.0], "elements": "Si Si Si O O Si O Si O O O O O Si O Si O Si O O O Si O O Si O O O O O Si Si Si O Si Si O Si O O O O Si O Si O O O O O Si Si O O O Si Si O O O Si O O Si O O O O O O O O O O Hf O Hf Hf Hf O O Hf O O O O O O Hf Hf O Hf Hf O O Hf Hf O O Hf Hf Hf O O O Hf O Hf O Hf Hf O O O O O Hf O O Hf O O O O O O O O O O Hf O O O O O Hf O O Hf O O O Hf O O O O Lu O Lu Al Lu O O O O Al O O O Lu Lu Lu", "tags": "01111111100001010101110111110010001100111110011111000000000100001001011121112222112112211221212212122121211122121112112211112121121122212122222111111111111111111111", "positions_angstrom": [[6.223, 4.49, 6.558], [6.294, 4.526, 9.683], [8.528, 2.899, 10.867], [3.037, 3.035, 11.662], [6.033, 6.103, 10.153], [1.208, 6.006, 10.642], [0.875, 5.043, 9.402], [3.586, 3.178, 15.352], [2.626, 8.627, 18.014], [4.187, 0.811, 5.908], [7.568, 8.087, 6.01], [6.368, 3.982, 8.086], [7.666, 4.291, 5.811], [4.07, 6.957, 13.081], [9.73, 7.758, 7.491], [4.534, 2.451, 11.294], [4.166, 2.169, 8.102], [4.173, 0.201, 14.913], [9.373, 4.705, 7.745], [5.055, 7.734, 12.094], [3.613, 10.164, 13.486], [2.25, 9.363, 13.022], [4.89, 8.663, 6.363], [0.528, 0.386, 16.936], [7.874, 6.434, 13.515], [5.151, 3.619, 10.356], [6.572, 8.953, 10.548], [8.894, 3.02, 12.465], [3.679, 10.112, 8.202], [10.27, 10.38, 7.218], [6.931, 9.421, 9.021], [9.988, 9.17, 8.232], [6.169, 7.696, 6.819], [6.127, 0.39, 8.383], [6.314, 7.414, 11.106], [2.764, 4.343, 12.546], [9.416, 6.224, 5.461], [9.2, 7.764, 5.956], [9.853, 3.017, 9.964], [2.822, 3.925, 14.131], [2.66, 7.794, 13.355], [0.192, 7.315, 10.811], [1.404, 8.352, 10.285], [8.571, 9.499, 8.909], [10.389, 3.931, 8.758], [8.493, 5.096, 16.195], [7.682, 1.546, 10.86], [7.707, 4.223, 10.39], [2.443, 7.054, 10.209], [1.045, 9.905, 13.951], [9.216, 4.729, 6.115], [3.746, 9.859, 6.581], [6.428, 7.874, 8.442], [5.076, 3.48, 5.953], [2.205, 9.547, 6.041], [0.645, 10.102, 5.885], [0.906, 2.618, 6.216], [0.977, 9.071, 8.852], [0.717, 1.18, 5.413], [1.408, 5.087, 11.99], [3.995, 2.358, 6.482], [5.842, 6.102, 6.52], [2.51, 2.918, 6.09], [4.596, 0.791, 8.864], [4.378, 1.059, 10.43], [0.59, 2.769, 7.836], [10.373, 3.712, 5.539], [1.881, 9.419, 11.429], [10.183, 8.895, 5.19], [7.348, 7.35, 14.812], [5.316, 2.166, 12.648], [3.88, 5.5, 12.427], [9.718, 4.623, 21.988], [8.052, 0.499, 16.723], [6.202, 7.211, 19.486], [6.268, 8.841, 17.829], [0.969, 0.488, 22.281], [6.218, 8.397, 23.378], [2.714, 3.15, 23.38], [6.218, 9.871, 21.988], [5.789, 0.54, 14.986], [8.323, 4.894, 18.216], [6.218, 1.898, 21.795], [2.833, 0.854, 18.225], [4.322, 5.969, 16.969], [4.466, 1.854, 23.753], [0.968, 1.859, 23.753], [7.702, 0.764, 20.036], [6.67, 2.033, 16.399], [9.718, 3.152, 23.38], [2.719, 9.873, 21.994], [9.682, 7.568, 19.778], [6.215, 3.149, 23.38], [8.44, 10.482, 13.972], [0.968, 7.107, 23.754], [9.721, 8.401, 23.382], [7.829, 10.01, 18.542], [2.718, 1.901, 21.795], [6.658, 6.047, 17.894], [4.468, 0.487, 22.28], [4.466, 5.735, 22.273], [10.127, 0.227, 15.091], [6.221, 7.147, 21.791], [4.61, 6.828, 14.596], [7.964, 1.854, 23.751], [1.149, 10.013, 18.647], [7.122, 3.146, 18.155], [4.361, 9.922, 18.26], [7.969, 7.104, 23.747], [0.967, 5.74, 22.277], [9.735, 6.904, 15.896], [0.964, 4.301, 23.806], [10.164, 3.879, 18.165], [1.247, 0.806, 20.123], [4.448, 3.105, 19.45], [4.466, 4.295, 23.801], [6.069, 2.01, 19.699], [4.388, 5.887, 19.946], [9.724, 1.903, 21.796], [2.719, 8.399, 23.38], [0.713, 5.94, 20.241], [5.149, 3.486, 15.779], [10.455, 2.297, 15.24], [7.781, 8.402, 19.884], [7.966, 4.296, 23.802], [9.624, 6.6, 18.003], [9.72, 9.873, 21.993], [4.492, 8.425, 19.672], [2.018, 3.38, 19.177], [6.217, 4.62, 21.988], [2.709, 7.32, 19.705], [8.04, 5.846, 20.073], [4.469, 7.102, 23.747], [2.717, 7.15, 21.793], [9.729, 7.153, 21.794], [4.462, 0.668, 20.148], [7.967, 5.735, 22.276], [1.055, 8.446, 20.02], [2.715, 4.623, 21.991], [7.968, 0.485, 22.28], [4.47, 9.544, 23.805], [7.966, 9.545, 23.806], [0.97, 9.549, 23.81], [3.74, 4.609, 18.302], [7.128, 5.038, 13.791], [7.592, 7.11, 12.086], [3.372, 1.57, 15.264], [2.753, 3.608, 16.681], [9.157, 3.915, 14.33], [7.664, 2.565, 14.87], [7.302, 9.389, 15.35], [0.919, 4.742, 19.026], [0.997, 2.439, 17.127], [5.803, 0.891, 17.984], [9.45, 6.18, 13.912], [9.382, 8.857, 15.839], [9.703, 9.374, 18.654], [2.832, 1.85, 19.862], [1.115, 6.76, 15.787], [4.001, 9.569, 16.09], [2.163, 5.866, 18.326], [3.039, 7.417, 16.068], [7.267, 1.502, 12.934], [6.108, 5.646, 15.708]]}, "structure_after_r2SCAN": {"cell_angstrom": [10.5, 10.5, 29.0], "elements": "Si Si Si O O Si O Si O O O O O Si O Si O Si O O O Si O O Si O O O O O Si Si Si O Si Si O Si O O O O Si O Si O O O O O Si Si O O O Si Si O O O Si O O Si O O O O O O O O O O Hf O Hf Hf Hf O O Hf O O O O O O Hf Hf O Hf Hf O O Hf Hf O O Hf Hf Hf O O O Hf O Hf O Hf Hf O O O O O Hf O O Hf O O O O O O O O O O Hf O O O O O Hf O O Hf O O O Hf O O O O Lu O Lu Al Lu O O O O Al O O O Lu Lu Lu", "tags": "01111111100001010101110111110010001100111110011111000000000100001001011121112222112112211221212212122121211122121112112211112121121122212122222111111111111111111111", "positions_angstrom": [[6.223, 4.49, 6.558], [6.243, 4.523, 9.668], [8.448, 2.901, 10.807], [2.934, 3.029, 11.548], [5.923, 6.097, 10.09], [1.16, 5.989, 10.602], [0.91, 5.025, 9.353], [3.343, 3.034, 15.247], [2.278, 8.417, 17.852], [4.187, 0.811, 5.908], [7.568, 8.087, 6.01], [6.368, 3.982, 8.086], [7.666, 4.291, 5.811], [3.952, 6.931, 12.987], [9.73, 7.758, 7.491], [4.446, 2.45, 11.254], [4.166, 2.169, 8.102], [3.926, 0.071, 14.808], [9.373, 4.705, 7.745], [4.908, 7.732, 11.986], [3.455, 10.059, 13.352], [2.086, 9.267, 12.954], [4.89, 8.663, 6.363], [0.176, 0.158, 16.808], [7.659, 6.223, 13.416], [5.111, 3.602, 10.337], [6.532, 8.954, 10.537], [8.766, 2.919, 12.414], [3.679, 10.112, 8.202], [10.27, 10.38, 7.218], [6.927, 9.43, 9.016], [9.988, 9.17, 8.232], [6.169, 7.696, 6.819], [6.127, 0.39, 8.383], [6.204, 7.405, 11.04], [2.66, 4.309, 12.468], [9.416, 6.224, 5.461], [9.2, 7.764, 5.956], [9.812, 3.05, 9.969], [2.664, 3.862, 14.038], [2.492, 7.691, 13.267], [0.123, 7.277, 10.734], [1.345, 8.318, 10.252], [8.571, 9.499, 8.909], [10.389, 3.931, 8.758], [8.145, 4.893, 16.08], [7.568, 1.57, 10.714], [7.655, 4.261, 10.395], [2.404, 7.043, 10.218], [0.886, 9.758, 13.903], [9.216, 4.729, 6.115], [3.746, 9.859, 6.581], [6.428, 7.874, 8.442], [5.076, 3.48, 5.953], [2.205, 9.547, 6.041], [0.645, 10.102, 5.885], [0.906, 2.618, 6.216], [0.977, 9.071, 8.852], [0.717, 1.18, 5.413], [1.316, 5.08, 11.95], [3.995, 2.358, 6.482], [5.842, 6.102, 6.52], [2.51, 2.918, 6.09], [4.596, 0.791, 8.864], [4.345, 1.039, 10.423], [0.59, 2.769, 7.836], [10.373, 3.712, 5.539], [1.74, 9.409, 11.381], [10.183, 8.895, 5.19], [7.202, 7.128, 14.758], [5.165, 2.162, 12.641], [3.799, 5.449, 12.383], [9.313, 4.384, 21.828], [7.731, 0.25, 16.592], [5.832, 6.985, 19.335], [5.883, 8.595, 17.716], [0.564, 0.248, 22.121], [5.813, 8.157, 23.218], [2.309, 2.91, 23.22], [5.813, 9.631, 21.828], [5.536, 0.368, 14.891], [7.999, 4.664, 18.088], [5.812, 1.658, 21.635], [2.452, 0.669, 18.064], [3.947, 5.781, 16.763], [4.061, 1.614, 23.593], [0.563, 1.619, 23.593], [7.318, 0.513, 19.904], [6.407, 1.821, 16.276], [9.312, 2.912, 23.22], [2.314, 9.634, 21.834], [9.31, 7.347, 19.634], [5.81, 2.909, 23.22], [8.211, 10.332, 13.797], [0.563, 6.867, 23.594], [9.316, 8.161, 23.222], [7.451, 9.767, 18.409], [2.313, 1.661, 21.634], [6.276, 5.763, 17.774], [4.062, 0.247, 22.12], [4.06, 5.495, 22.113], [9.889, 0.042, 14.945], [5.816, 6.907, 21.631], [4.487, 6.866, 14.505], [7.558, 1.614, 23.591], [0.774, 9.769, 18.499], [6.848, 2.894, 18.055], [4.01, 9.719, 18.118], [7.564, 6.864, 23.587], [0.562, 5.5, 22.117], [9.413, 6.735, 15.774], [0.559, 4.061, 23.646], [9.854, 3.677, 17.98], [0.862, 0.57, 19.963], [4.132, 2.913, 19.279], [4.061, 4.055, 23.641], [5.72, 1.798, 19.541], [4.028, 5.677, 19.807], [9.319, 1.663, 21.636], [2.313, 8.159, 23.22], [0.287, 5.688, 20.081], [4.896, 3.312, 15.718], [10.234, 2.091, 15.133], [7.41, 8.171, 19.754], [7.561, 4.056, 23.642], [9.234, 6.419, 17.849], [9.315, 9.633, 21.833], [4.115, 8.213, 19.537], [1.693, 3.149, 19.044], [5.812, 4.381, 21.828], [2.356, 7.107, 19.549], [7.659, 5.608, 19.928], [4.064, 6.862, 23.586], [2.311, 6.91, 21.633], [9.323, 6.913, 21.634], [4.062, 0.458, 19.984], [7.561, 5.496, 22.115], [0.691, 8.206, 19.865], [2.309, 4.383, 21.831], [7.562, 0.245, 22.12], [4.065, 9.304, 23.645], [7.561, 9.305, 23.646], [0.565, 9.309, 23.65], [3.434, 4.425, 18.142], [6.826, 4.879, 13.646], [7.438, 7.046, 12.054], [3.111, 1.438, 15.108], [2.456, 3.416, 16.55], [8.967, 3.713, 14.321], [7.436, 2.373, 14.776], [7.064, 9.211, 15.131], [0.596, 4.502, 18.886], [0.761, 2.18, 17.045], [5.467, 0.674, 17.837], [9.225, 5.923, 13.805], [9.132, 8.69, 15.658], [9.33, 9.148, 18.517], [2.463, 1.611, 19.712], [0.797, 6.601, 15.665], [3.659, 9.453, 15.965], [1.828, 5.632, 18.216], [2.73, 7.287, 15.882], [7.106, 1.41, 12.782], [5.827, 5.473, 15.582]]}, "run_times": ["melt and quench of 2 cells with the learned potential PET-MAD, 64 runs (164 atoms): 2,341 to 5,345 s each on 4 vCPUs (AMD EPYC, Intel Xeon).", "r²SCAN relaxation, 128 runs (164 atoms): 129 to 1,800 s each on 16 vCPUs (AMD EPYC, Intel Xeon).", "HSE06 single point, 4 runs (164 atoms): 453 to 1,175 s each on 16 vCPUs (AMD EPYC, Intel Xeon)."]}